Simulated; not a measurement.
{"formula": "BaBiF7", "space_group": "Pa-3", "property": "electric field gradients and quadrupole couplings", "method": {"name": "r²SCAN", "program": "dft", "known_error": "In our tests on 74 crystals, 83 quadrupole couplings of various elements lay typically 10% from the measured ones, and within 25% four times in five, though small ones can be far off."}, "notes": ["The gradients are for atoms at rest. Vzz is the tensor's principal value of largest size. A coupling is the size of eQVzz/h, for the isotope's tabulated quadrupole moment Q (Stone, IAEA, INDC(NDS)-0833, 2021, and for Bi arXiv:2503.19488). A site's number counts its element's sites in the structure's order. The gradients are calculated with harder PAW data than usual, which can change the gradients at elements other than Bi by about a tenth.", "Spin–orbit coupling is left out, which can move the gradients at and beside Bi. In our tests it moved some heavy elements' by next to nothing, and Bi's in Bi₂Se₃ by over half.", "The remaining notes are on the crystal's structure and ground state.", "The gap of a halide in r²SCAN is typically 25 to 35% too narrow, by our tests."], "values": {"sites": {"Ba1": {"Vzz_1e21_V_per_m2": 2.14, "asymmetry": 0.0, "isotope": "137Ba", "quadrupole_coupling_size_MHz": 12.2, "highest_NQR_line_MHz": 6.11}, "Ba2": {"Vzz_1e21_V_per_m2": 0.48, "asymmetry": 0.0, "isotope": "137Ba", "quadrupole_coupling_size_MHz": 2.76, "highest_NQR_line_MHz": 1.38}, "Bi": {"Vzz_1e21_V_per_m2": -7.02, "asymmetry": 0.0, "Vzz_axis": "along ⟨111⟩ (towards a neighbouring F)", "isotope": "209Bi", "quadrupole_coupling_size_MHz": 71.6, "highest_NQR_line_MHz": 11.9}, "F1": {"Vzz_1e21_V_per_m2": 19.1, "asymmetry": 0.0}, "F2": {"Vzz_1e21_V_per_m2": 14.1, "asymmetry": 0.28}, "F3": {"Vzz_1e21_V_per_m2": 17.6, "asymmetry": 0.27}}}, "structure": {"cell": {"a": 10.051}, "sites": [["Ba", "4a", 0, 0, 0], ["Ba", "4b", 0.5, 0.5, 0.5], ["Bi", "8c", 0.2225, 0.2225, 0.2225], ["F", "8c", 0.3396, 0.3396, 0.3396], ["F", "24d", 0.0466, 0.1158, 0.2552], ["F", "24d", 0.097, 0.1268, 0.7729]], "relaxed_in": "r²SCAN", "starting_structure": "a guess, made by putting other elements into another crystal's structure, and relaxing or resizing it with learned potentials"}, "ground_state": {"method": "r²SCAN", "program": "dft", "energy_above_hull_meV_per_atom": 0, "magnetic_order": "none"}, "notes_on_the_results": {"notes": ["Among the atoms of Bi, Vzz lies along 4 different directions.", "By Löwdin's projections, Bi's p orbital along the axis of Vzz holds 0.47 electrons, and the two across it 0.46 each on average. These counts move charge from anions to cations, so they compare only between sites with like neighbours, and to about 0.03 electron. In our tests an imbalance of under 0.2 electron followed the gradient poorly."]}, "run_times": {"this_property": ["r²SCAN single point with electric field gradients (72 atoms, 54 k-points, 800 eV cutoff): 78 s on 16 vCPUs (Intel Xeon).", "r²SCAN single point (72 atoms, 54 k-points): 40 s on 16 vCPUs (Intel Xeon).", "Together these used 31 vCPU-minutes."]}}